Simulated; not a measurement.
{"material": "amorphous SiO₂/largely crystalline HfO₂ with an oxide layer of 75% Ta and 25% Lu", "family": "dipole layers between amorphous silica and largely crystalline hafnia", "design": {"dopant": "Lu", "codopant": "Ta", "share": 75}, "added_cations_1e14_per_cm2": {"Lu": 1.81, "Ta": 5.44}, "method": "Learned potentials made this structure. NEP89 quenched the two films, and PET-MAD relaxed them, and then, with every mass set to 25 u, melted the middle of the stack at 5000 K, held it at 3200 K for 4.5 ps, cooled it to 1400 K in 9 ps and then to 100 K, and relaxed it. r²SCAN at 500 eV (PAW, Γ point, dipole correction) then relaxed it for up to 12 steps, towards 0.12 eV/Å. Atoms tagged 0 stayed where the potentials put them, and those tagged 2 moved as one body. The undoped stacks' and crystalline oxides' values were calculated beforehand in the DFT code, with the same PAW files. A threshold shift is the vacuum step of a blank, which is the same stack with a layer of HfO₂, less this stack's.", "check_against_measurements": "This method missed its check: for six elements, differences between mean shifts were 0.32 V off, where 0.25 was allowed and predicting no change gives 0.44. That supports a large change's direction, and not its size. The other quantities are unchecked. No measured shift was compared for Lu.", "limits": "There is no silicon channel, gate metal or fixed charge, and the layer was put at the interface by hand. The potentials have no explicit long-range electrostatics. PET-MAD's energies favour large dipoles more than r²SCAN's do, so it probably exaggerates differences between layers. The slab's free faces can set its gap. The melt's height is fixed by an assumed volume for each oxide, which the added thickness mostly repeats.", "note": "This is one small glass. Its step scatters from glass to glass by 0.6 to 1.2 V, depending on the layer, so only the mean of many is a prediction. A state's shares are as the DFT code divides it among the atoms, and another division would give other shares.", "zero_of_the_shifts": "The blank only adds HfO₂ to HfO₂, which should shift nothing, yet its vacuum step lies 0.26 ± 0.05 V from that of the stack with no layer, for an unknown cause. So the zero of these shifts is unsure by about that much, and those from the blank were mostly more negative than the measured ones.", "threshold_shift_of_all_cells_V": {"mean": 0.035, "standard_error": 0.078, "cells": 127, "mean_from_the_stack_with_no_layer": 0.296}, "r2SCAN": {"vacuum_step_hafnia_less_silica_eV": 0.854, "slab_gap_eV": 1.187, "highest_filled_state_shares": {"O": 0.94, "Si": 0.0, "Hf": 0.02, "Ta": 0.03, "Lu": 0.01}, "lowest_empty_state_shares": {"O": 0.45, "Si": 0.54, "Hf": 0.0, "Ta": 0.0, "Lu": 0.0}, "threshold_shift_V": -2.249, "largest_force_left_eV_per_angstrom": 0.103, "dopants": {"Lu": {"effective_coordination_number": 5.54, "oxygen_bond_angstrom": 2.198, "share_of_its_oxygens_on_Si": 0.25, "share_of_its_oxygens_on_Hf": 0.58}, "Ta": {"effective_coordination_number": 4.69, "oxygen_bond_angstrom": 1.916, "share_of_its_oxygens_on_Si": 0.17, "share_of_its_oxygens_on_Hf": 0.69}}, "Si_O_Si_bridges": 43, "oxygens_on_one_Si": 9, "O_O_bonds": 0}, "structure_from_the_learned_potentials": {"cell_angstrom": [10.5, 10.5, 30.0], "elements": "O O Si O Si O O O O O Si Si O O O O O O O Si O O Si O O O O O Si O O O O Si O Si O Si O O Si O O O Si O O O Si O Si Si Si Si Si O O O O O O O O O Si Si Si Si O Si O Si O O O Hf O O O O O O O Hf Hf O O O O O Hf Hf O O O O O O Hf Hf O O Hf O Hf O O Hf Hf O Hf Hf O O Hf O Hf O O Hf O O O O O O Hf O Hf O O Hf O O O Hf O Hf Hf O O Hf Hf O Ta O O O O Lu O O Ta O O O O O Ta O O O Lu O Ta O Ta Ta O O", "tags": "11101100100001111100010011001010101110101001101101000000001100000111111121221212111222211121221111211111122112211222122221212222112211121122211211111111111111111111111111", "positions_angstrom": [[2.81, 3.132, 12.427], [0.592, 4.706, 10.22], [1.256, 0.7, 9.487], [2.556, 7.418, 8.923], [2.571, 1.575, 12.066], [8.152, 9.061, 15.529], [2.048, 0.667, 8.096], [3.734, 3.728, 6.162], [1.298, 9.652, 10.006], [0.396, 8.59, 7.878], [4.088, 7.032, 8.572], [5.14, 9.681, 7.043], [4.251, 5.845, 7.485], [3.82, 0.532, 12.171], [5.448, 9.115, 12.958], [0.618, 2.751, 14.775], [0.274, 7.273, 10.122], [3.854, 5.469, 13.662], [7.866, 5.01, 7.773], [4.957, 4.532, 6.847], [5.914, 10.472, 8.245], [8.268, 10.48, 9.439], [1.022, 4.642, 8.736], [4.654, 8.32, 7.783], [8.714, 2.019, 11.147], [6.454, 9.09, 10.518], [7.579, 8.41, 8.074], [7.849, 2.363, 8.513], [0.467, 1.225, 14.282], [9.134, 9.117, 6.001], [1.478, 0.945, 13.05], [1.551, 3.405, 7.824], [6.951, 4.482, 10.052], [1.189, 8.236, 9.226], [7.264, 0.374, 12.454], [0.236, 6.096, 11.22], [7.964, 8.283, 12.527], [7.139, 3.821, 8.593], [4.761, 4.408, 11.431], [9.204, 5.132, 5.63], [4.103, 4.023, 12.86], [6.347, 9.361, 5.968], [3.873, 10.435, 6.37], [1.423, 6.129, 12.257], [6.806, 9.356, 12.117], [7.524, 7.031, 5.887], [6.595, 6.23, 11.894], [2.038, 1.616, 10.535], [2.306, 0.413, 6.512], [2.894, 8.534, 12.905], [7.704, 5.474, 6.225], [7.001, 9.549, 9.068], [0.225, 5.644, 6.018], [2.143, 3.384, 6.282], [7.676, 8.526, 6.448], [5.615, 3.677, 8.063], [6.231, 4.824, 5.818], [2.024, 1.841, 5.779], [4.975, 6.488, 9.819], [10.332, 1.433, 9.184], [0.423, 7.21, 5.562], [0.58, 5.734, 7.612], [1.295, 9.807, 5.846], [1.266, 4.502, 5.453], [0.193, 8.676, 6.287], [7.981, 6.655, 12.608], [5.814, 5.418, 10.764], [8.766, 1.486, 9.619], [9.242, 6.001, 11.768], [8.325, 1.585, 12.71], [7.843, 2.907, 13.508], [3.957, 9.723, 13.165], [9.14, 6.928, 22.712], [2.183, 0.942, 19.282], [7.391, 9.68, 24.486], [5.643, 8.392, 24.106], [3.926, 0.414, 20.905], [2.145, 4.408, 22.522], [3.982, 6.401, 16.887], [3.894, 1.998, 24.544], [9.001, 2.149, 19.261], [0.447, 5.603, 20.884], [0.356, 0.124, 20.92], [9.147, 3.149, 24.11], [0.392, 0.564, 23.012], [5.648, 4.4, 22.525], [0.396, 1.998, 24.539], [7.954, 10.281, 18.354], [0.517, 3.033, 20.402], [5.679, 0.709, 19.092], [9.141, 8.392, 24.104], [0.96, 4.094, 16.162], [3.888, 9.682, 24.48], [7.392, 7.24, 24.532], [6.976, 3.329, 19.718], [4.077, 8.484, 20.387], [9.188, 5.336, 18.954], [0.198, 7.704, 14.134], [7.392, 5.809, 23.006], [9.031, 9.751, 20.212], [7.457, 0.357, 20.964], [3.742, 5.624, 20.893], [5.725, 9.716, 20.418], [0.208, 7.187, 17.25], [2.297, 9.686, 20.383], [3.89, 7.242, 24.532], [3.892, 4.437, 24.478], [4.014, 7.516, 18.586], [4.031, 1.68, 18.791], [0.388, 9.683, 24.476], [3.891, 5.811, 23.006], [8.995, 3.951, 20.363], [7.444, 5.464, 20.925], [7.396, 1.996, 24.547], [3.893, 0.564, 23.018], [0.394, 4.439, 24.473], [7.644, 6.791, 19.262], [5.646, 9.65, 22.527], [2.143, 6.93, 22.708], [5.647, 3.146, 24.112], [2.145, 1.678, 22.724], [9.52, 7.822, 19.761], [5.642, 6.924, 22.716], [7.238, 8.39, 20.37], [2.14, 9.654, 22.522], [9.145, 4.403, 22.522], [2.145, 3.15, 24.108], [5.646, 1.675, 22.731], [2.089, 4.408, 20.408], [1.882, 5.672, 15.2], [9.143, 1.678, 22.726], [7.394, 0.561, 23.019], [3.852, 3.308, 19.948], [7.752, 7.395, 17.381], [5.547, 8.684, 18.146], [2.141, 8.394, 24.101], [5.327, 2.71, 17.608], [5.506, 4.585, 20.384], [0.392, 5.813, 23.0], [7.397, 4.436, 24.48], [9.136, 9.653, 22.526], [7.172, 1.886, 18.152], [7.866, 4.116, 15.108], [0.393, 7.243, 24.528], [4.172, 5.106, 15.589], [2.584, 8.236, 15.402], [6.295, 0.453, 16.395], [10.341, 10.329, 18.576], [0.761, 2.606, 17.535], [4.863, 1.863, 15.644], [3.189, 3.642, 16.138], [4.892, 3.147, 13.941], [0.364, 1.555, 18.991], [6.022, 4.811, 15.671], [3.382, 1.026, 16.925], [0.92, 0.184, 15.488], [5.66, 6.117, 19.106], [1.642, 5.153, 18.558], [1.882, 7.135, 13.929], [2.867, 9.151, 17.885], [7.857, 2.769, 16.526], [9.523, 0.947, 13.607], [9.24, 7.222, 15.68], [3.84, 10.402, 14.693], [0.416, 6.665, 18.979], [9.616, 4.886, 15.858], [7.088, 9.343, 16.991], [2.542, 9.928, 16.175], [1.788, 7.79, 19.648], [8.048, 6.093, 14.112]]}, "structure_after_r2SCAN": {"cell_angstrom": [10.5, 10.5, 30.0], "elements": "O O Si O Si O O O O O Si Si O O O O O O O Si O O Si O O O O O Si O O O O Si O Si O Si O O Si O O O Si O O O Si O Si Si Si Si Si O O O O O O O O O Si Si Si Si O Si O Si O O O Hf O O O O O O O Hf Hf O O O O O Hf Hf O O O O O O Hf Hf O O Hf O Hf O O Hf Hf O Hf Hf O O Hf O Hf O O Hf O O O O O O Hf O Hf O O Hf O O O Hf O Hf Hf O O Hf Hf O Ta O O O O Lu O O Ta O O O O O Ta O O O Lu O Ta O Ta Ta O O", "tags": "11101100100001111100010011001010101110101001101101000000001100000111111121221212111222211121221111211111122112211222122221212222112211121122211211111111111111111111111111", "positions_angstrom": [[2.781, 3.074, 12.418], [0.532, 4.692, 10.194], [1.227, 0.695, 9.47], [2.556, 7.418, 8.923], [2.507, 1.535, 12.029], [8.029, 8.992, 15.4], [2.048, 0.667, 8.096], [3.734, 3.728, 6.162], [1.281, 9.654, 9.999], [0.396, 8.59, 7.878], [4.088, 7.032, 8.572], [5.14, 9.681, 7.043], [4.251, 5.845, 7.485], [3.732, 0.462, 12.058], [5.377, 9.085, 12.902], [0.514, 2.675, 14.717], [0.25, 7.258, 10.077], [3.814, 5.409, 13.565], [7.866, 5.01, 7.773], [4.957, 4.532, 6.847], [5.914, 10.472, 8.245], [8.268, 10.467, 9.428], [1.022, 4.642, 8.736], [4.654, 8.32, 7.783], [8.731, 1.997, 11.114], [6.412, 9.065, 10.482], [7.579, 8.41, 8.074], [7.849, 2.363, 8.513], [0.377, 1.155, 14.22], [9.134, 9.117, 6.001], [1.393, 0.902, 12.98], [1.551, 3.405, 7.824], [6.946, 4.484, 10.044], [1.189, 8.236, 9.226], [7.191, 0.368, 12.358], [0.177, 6.092, 11.188], [7.902, 8.262, 12.476], [7.139, 3.821, 8.593], [4.701, 4.35, 11.328], [9.204, 5.132, 5.63], [4.086, 3.97, 12.784], [6.347, 9.361, 5.968], [3.873, 10.435, 6.37], [1.393, 6.074, 12.179], [6.743, 9.337, 12.087], [7.524, 7.031, 5.887], [6.518, 6.201, 11.885], [1.973, 1.651, 10.498], [2.306, 0.413, 6.512], [2.819, 8.464, 12.772], [7.704, 5.474, 6.225], [7.001, 9.549, 9.068], [0.225, 5.644, 6.018], [2.143, 3.384, 6.282], [7.676, 8.526, 6.448], [5.615, 3.677, 8.063], [6.231, 4.824, 5.818], [2.024, 1.841, 5.779], [4.963, 6.473, 9.805], [10.309, 1.403, 9.104], [0.423, 7.21, 5.562], [0.58, 5.734, 7.612], [1.295, 9.807, 5.846], [1.266, 4.502, 5.453], [0.193, 8.676, 6.287], [7.917, 6.636, 12.566], [5.777, 5.385, 10.745], [8.764, 1.473, 9.595], [9.172, 6.004, 11.699], [8.274, 1.554, 12.658], [7.805, 2.888, 13.418], [3.861, 9.659, 13.069], [8.933, 6.841, 22.54], [1.982, 0.832, 19.112], [7.184, 9.594, 24.313], [5.436, 8.305, 23.933], [3.727, 0.339, 20.722], [1.938, 4.321, 22.35], [3.766, 6.27, 16.824], [3.688, 1.911, 24.372], [8.814, 2.106, 19.078], [0.237, 5.502, 20.708], [0.156, 0.048, 20.748], [8.94, 3.062, 23.938], [0.185, 0.477, 22.839], [5.442, 4.313, 22.353], [0.189, 1.911, 24.367], [7.74, 10.178, 18.218], [0.327, 2.933, 20.264], [5.469, 0.592, 18.916], [8.934, 8.306, 23.932], [0.849, 4.031, 16.111], [3.681, 9.595, 24.308], [7.185, 7.153, 24.36], [6.774, 3.22, 19.603], [3.893, 8.402, 20.253], [8.988, 5.255, 18.786], [0.116, 7.639, 14.042], [7.185, 5.722, 22.833], [8.831, 9.649, 20.068], [7.261, 0.289, 20.78], [3.532, 5.549, 20.697], [5.538, 9.629, 20.268], [0.107, 7.158, 17.12], [2.103, 9.586, 20.211], [3.683, 7.155, 24.359], [3.686, 4.35, 24.305], [3.854, 7.39, 18.504], [3.826, 1.577, 18.673], [0.181, 9.596, 24.304], [3.684, 5.724, 22.833], [8.807, 3.882, 20.208], [7.246, 5.376, 20.75], [7.19, 1.909, 24.374], [3.686, 0.477, 22.845], [0.187, 4.352, 24.301], [7.45, 6.706, 19.107], [5.439, 9.564, 22.355], [1.936, 6.844, 22.535], [5.44, 3.059, 23.94], [1.938, 1.591, 22.551], [9.316, 7.731, 19.594], [5.435, 6.838, 22.543], [7.038, 8.298, 20.226], [1.933, 9.567, 22.35], [8.938, 4.316, 22.35], [1.938, 3.063, 23.936], [5.439, 1.588, 22.558], [1.889, 4.3, 20.243], [1.793, 5.576, 15.076], [8.936, 1.592, 22.554], [7.187, 0.474, 22.846], [3.644, 3.223, 19.794], [7.59, 7.299, 17.225], [5.357, 8.55, 17.954], [1.934, 8.307, 23.929], [5.146, 2.623, 17.506], [5.306, 4.49, 20.226], [0.185, 5.726, 22.828], [7.19, 4.35, 24.308], [8.93, 9.567, 22.353], [6.979, 1.781, 18.061], [7.743, 4.049, 15.059], [0.186, 7.156, 24.355], [4.056, 5.033, 15.505], [2.592, 8.134, 15.296], [6.1, 0.326, 16.228], [10.111, 10.244, 18.427], [0.634, 2.504, 17.412], [4.733, 1.8, 15.534], [3.092, 3.527, 15.977], [4.931, 3.099, 13.821], [0.16, 1.456, 18.856], [5.914, 4.792, 15.628], [3.229, 0.933, 16.785], [0.797, 0.068, 15.389], [5.475, 6.027, 18.961], [1.404, 5.018, 18.364], [1.805, 7.082, 13.867], [2.676, 9.068, 17.804], [7.623, 2.64, 16.382], [9.436, 0.862, 13.545], [9.128, 7.169, 15.599], [3.704, 10.345, 14.573], [0.223, 6.576, 18.84], [9.495, 4.794, 15.805], [6.906, 9.244, 16.834], [2.42, 9.832, 16.085], [1.591, 7.671, 19.545], [7.972, 6.046, 14.049]]}, "run_times": ["melt and quench of 2 cells with the learned potential PET-MAD, 64 runs (170 atoms): 3,289 to 6,056 s each on 4 vCPUs (AMD EPYC, Intel Xeon).", "r²SCAN relaxation, 127 runs (170 atoms): 133 to 1,243 s each on 16 vCPUs (AMD EPYC, Intel Xeon).", "HSE06 single point, 4 runs (170 atoms): 658 to 1,104 s each on 16 vCPUs (AMD EPYC, Intel Xeon)."]}